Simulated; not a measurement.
{"series": "CHCHC* + O* → CCHC* + OH*, on the clean faces of conductors", "what_changes": "the face", "about": "These values are gathered from the members' own records, and the series may have further members that aren't given here. A pair of members is compared in the methods that have both. The methods disagree on it if two put it in opposite orders, each by more than any stated margin, and it's otherwise too close to tell if one is within that margin. Signs are counted likewise. A percentage is null where the mean size is within the margin. Agreement between methods doesn't show that they're right.", "quantities": [{"quantity": "the reaction's energy, in eV", "methods_and_checks": ["Plane-wave PAW DFT. rev-vdW-DF2 made the structures and vibrations, from starts that learned potentials proposed, and r²SCAN+rVV10, optB88-vdW and RPBE are single points on those structures. optB88-vdW is close kin to rev-vdW-DF2, so their agreement shows little, and RPBE has no dispersion, so it binds large fragments too weakly. A star marks what is adsorbed. Each fragment is alone in its cell on a clean face, where a film that grows is crowded and rough. Energies are electronic, with no zero-point energy unless they say so. Against 9 binding energies of H, O and small molecules on Ru, Rh and Ir, derived from measurements, the mean absolute error was 0.33 eV (29% of the mean size) in rev-vdW-DF2, 0.49 (43%) in r²SCAN+rVV10, 0.33 (29%) in optB88-vdW and 0.29 (25%) in RPBE. In rev-vdW-DF2, all of them were too strong. RPBE's error is mostly that of NH₃ and two alkanes, which it binds too weakly or not at all. In rev-vdW-DF2, 7 differences between them of over 0.2 eV (0.61 on average) were 25% off, and 100% had the right sign. So rev-vdW-DF2 missed our pass mark (0.2 eV and 25%, with differences under 50% off and 85% right in sign). Trends between faces are barely tested. No measured case had a halogen, a precursor or a large ligand, or was on Mo or a compound."], "members": [{"member": "Rh(111)", "rev-vdW-DF2": 0.52, "r²SCAN+rVV10": 0.48, "optB88-vdW": 0.57, "RPBE": 0.58}, {"member": "Rh(211)", "rev-vdW-DF2": 0.25, "r²SCAN+rVV10": 0.18, "optB88-vdW": 0.33, "RPBE": 0.36}, {"member": "Ru(0001)", "rev-vdW-DF2": 0.82, "r²SCAN+rVV10": 0.87, "optB88-vdW": 0.87, "RPBE": 0.81}], "agreement": {"margin": 0.05, "all methods but RPBE": {"on_each_member's_sign": {"agree": 3, "disagree": 0}, "on_each_pair's_order": {"agree": 3, "disagree": 0}}, "all methods": {"on_each_member's_sign": {"agree": 3, "disagree": 0}, "on_each_pair's_order": {"agree": 3, "disagree": 0}}, "r²SCAN+rVV10 against rev-vdW-DF2": {"on_each_member's_sign": {"agree": 3, "disagree": 0}, "on_each_pair's_order": {"agree": 3, "disagree": 0}, "mean_difference": -0.02, "mean_absolute_difference_as_percent_of_the_mean_size": 10.1, "mean_absolute_difference_in_changes_between_members_as_percent_of_their_mean_size": 21.1}, "optB88-vdW against rev-vdW-DF2": {"on_each_member's_sign": {"agree": 3, "disagree": 0}, "on_each_pair's_order": {"agree": 3, "disagree": 0}, "mean_difference": 0.06, "mean_absolute_difference_as_percent_of_the_mean_size": 11.3, "mean_absolute_difference_in_changes_between_members_as_percent_of_their_mean_size": 5.3}, "RPBE against rev-vdW-DF2": {"on_each_member's_sign": {"agree": 3, "disagree": 0}, "on_each_pair's_order": {"agree": 3, "disagree": 0}, "mean_difference": 0.0533, "mean_absolute_difference_as_percent_of_the_mean_size": 11.3, "mean_absolute_difference_in_changes_between_members_as_percent_of_their_mean_size": 21.1}}}, {"quantity": "the barrier, as the rise from the reactants to the highest of them, the top and the products, in eV", "methods_and_checks": ["Plane-wave PAW DFT. rev-vdW-DF2 made the structures and vibrations, from starts that learned potentials proposed, and r²SCAN+rVV10, optB88-vdW and RPBE are single points on those structures. optB88-vdW is close kin to rev-vdW-DF2, so their agreement shows little, and RPBE has no dispersion, so it binds large fragments too weakly. A star marks what is adsorbed. Each fragment is alone in its cell on a clean face, where a film that grows is crowded and rough. Energies are electronic, with no zero-point energy unless they say so. Against 15 barriers of small molecules on Ru, Rh, Ir and NiAl, derived from measurements (three are those of functionals that match molecular beams, one of them RPBE), the mean absolute error was 0.41 eV (46% of the mean size) in rev-vdW-DF2, 0.50 (55%) in r²SCAN+rVV10, 0.35 (39%) in optB88-vdW and 0.16 (18%) in RPBE. On average rev-vdW-DF2 put the 7 from the gas 0.56 eV (77%) too low, the 5 splittings on the surface 0.29 eV (31%) too low and the 3 recombinations 0.28 eV (22%) too high. In rev-vdW-DF2, 29 differences between them of over 0.2 eV (0.87 on average) were 58% off, and 86% had the right sign. So rev-vdW-DF2 missed our pass mark (0.2 eV and 25%, with differences under 50% off and 85% right in sign). RPBE met it. Trends between faces are barely tested. No measured case had a halogen, a precursor or a large ligand, or was on Mo or a silicide."], "members": [{"member": "Rh(111)", "rev-vdW-DF2": 1.54, "r²SCAN+rVV10": 1.62, "optB88-vdW": 1.58, "RPBE": 1.56}, {"member": "Rh(211)", "rev-vdW-DF2": 1.54, "r²SCAN+rVV10": 1.64, "optB88-vdW": 1.68, "RPBE": 1.83}, {"member": "Ru(0001)", "rev-vdW-DF2": 1.75, "r²SCAN+rVV10": 1.88, "optB88-vdW": 1.83, "RPBE": 1.76}], "agreement": {"margin": 0.05, "all methods but RPBE": {"on_each_member's_sign": {"agree": 3, "disagree": 0}, "on_each_pair's_order": {"agree": 2, "disagree": 0, "too_close_to_tell": 1}}, "all methods": {"on_each_member's_sign": {"agree": 3, "disagree": 0}, "on_each_pair's_order": {"agree": 1, "disagree": 1, "too_close_to_tell": 1}}, "r²SCAN+rVV10 against rev-vdW-DF2": {"on_each_member's_sign": {"agree": 3, "disagree": 0}, "on_each_pair's_order": {"agree": 2, "disagree": 0, "too_close_to_tell": 1}, "mean_difference": 0.103, "mean_absolute_difference_as_percent_of_the_mean_size": 6.4, "mean_absolute_difference_in_changes_between_members_as_percent_of_their_mean_size": 23.8}, "optB88-vdW against rev-vdW-DF2": {"on_each_member's_sign": {"agree": 3, "disagree": 0}, "on_each_pair's_order": {"agree": 2, "disagree": 0, "too_close_to_tell": 1}, "mean_difference": 0.0867, "mean_absolute_difference_as_percent_of_the_mean_size": 5.4, "mean_absolute_difference_in_changes_between_members_as_percent_of_their_mean_size": 47.6}, "RPBE against rev-vdW-DF2": {"on_each_member's_sign": {"agree": 3, "disagree": 0}, "on_each_pair's_order": {"agree": 1, "disagree": 1, "too_close_to_tell": 1}, "mean_difference": 0.107, "mean_absolute_difference_as_percent_of_the_mean_size": 6.6, "mean_absolute_difference_in_changes_between_members_as_percent_of_their_mean_size": 133.3}}}]}